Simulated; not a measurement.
{"material": "amorphous SiO₂/largely crystalline HfO₂ with an oxide layer of Be, at 10.9×10¹⁴ cations/cm²", "family": "thinner and thicker dipole layers between amorphous silica and largely crystalline hafnia", "design": {"dopant": "Be", "codopant": null, "share": 50, "cations": 12}, "added_cations_1e14_per_cm2": {"Be": 10.88}, "method": "Learned potentials made this structure. NEP89 quenched the two films, and PET-MAD relaxed them, and then, with every mass set to 25 u, melted the middle of the stack at 5000 K, held it at 3200 K for 4.5 ps, cooled it to 1400 K in 9 ps and then to 100 K, and relaxed it. r²SCAN at 500 eV (PAW, Γ point, dipole correction) then relaxed it for up to 12 steps, towards 0.12 eV/Å. Atoms tagged 0 stayed where the potentials put them, and those tagged 2 moved as one body. The undoped stacks' and crystalline oxides' values were calculated beforehand in the DFT code, with the same PAW files. A threshold shift is the vacuum step of a blank, which is the same stack with a layer of HfO₂, less this stack's. The blank's layer has as many cations as this one. What HSE06 adds to the blank is taken from a blank with eight. No cell was tested for whether bonds still join the silica to the hafnia.", "check_against_measurements": "At this dose the method failed its check. With La, Al and Y, mean shifts from the blank were 0.37 V off, where predicting no shift gives 0.29, though the three came out in the measured order. From the stack with no layer, which wasn't the check's zero, they were 0.20 V off. The measured values were interpolated or scaled from other doses, and the other elements and quantities are unchecked at this one. No measured shift was compared for Be.", "limits": "There is no silicon channel, gate metal or fixed charge, and the layer was put at the interface by hand. The potentials have no explicit long-range electrostatics. PET-MAD's energies favour large dipoles more than r²SCAN's do, so it probably exaggerates differences between layers. The slab's free faces can set its gap. The melt's height is fixed by an assumed volume for each oxide, which the added thickness mostly repeats.", "note": "This is one small glass. Its step scatters from glass to glass by 0.6 to 1.2 V, depending on the layer, so only the mean of many is a prediction. A state's shares are as the DFT code divides it among the atoms, and another division would give other shares.", "zero_of_the_shifts": "The blank only adds HfO₂ to HfO₂, which should shift nothing, yet its vacuum step lies 0.41 ± 0.05 V from that of the stack with no layer, for an unknown cause. So the zero of these shifts is unsure by about that much, and those from the blank were mostly more negative than the measured ones. This layer's mean shift is negative from the blank and positive from the stack with no layer, so the calculation doesn't show which way it moves a threshold.", "threshold_shift_of_all_cells_V": {"mean": -0.054, "standard_error": 0.084, "cells": 128, "mean_from_the_stack_with_no_layer": 0.356}, "r2SCAN": {"vacuum_step_hafnia_less_silica_eV": -0.337, "slab_gap_eV": 4.422, "highest_filled_state_shares": {"Si": 0.0, "O": 0.95, "Hf": 0.05, "Be": 0.0}, "lowest_empty_state_shares": {"Si": 0.31, "O": 0.66, "Hf": 0.01, "Be": 0.03}, "threshold_shift_V": -1.012, "largest_force_left_eV_per_angstrom": 0.334, "dopants": {"Be": {"effective_coordination_number": 3.16, "oxygen_bond_angstrom": 1.57, "share_of_its_oxygens_on_Si": 0.52, "share_of_its_oxygens_on_Hf": 0.3}}, "Si_O_Si_bridges": 41, "oxygens_on_one_Si": 13, "O_O_bonds": 0}, "structure_from_the_learned_potentials": {"cell_angstrom": [10.5, 10.5, 28.0], "elements": "Si O Si Si Si O O O O Si O O Si O O O O O Si O O Si O O Si Si O Si O Si O O O O Si O O Si O Si O O O Si Si O Si Si Si O Si O O O Si O O O O O O O O Si O O O O O Si O O O Hf Hf Hf Hf Hf Hf O Hf O Hf O O O O O Hf Hf O O O O Hf O O O Hf O O O O O Hf O O O O Hf Hf Hf Hf O O O O O O O O Hf O Hf O O O Hf O O O O Hf O O O O Hf O Hf O O Hf O O O O Be Be Be O Be O O O O Be Be Be O Be O O Be Be O Be Be", "tags": "111101100011101111100011001001100010010001111001001111000110010000110111121221211111212122211222211112121211212212112211112112211122112222221222111111111111111111111111", "positions_angstrom": [[8.553, 7.659, 11.951], [10.332, 10.496, 13.313], [9.182, 1.119, 13.615], [2.654, 7.877, 9.265], [8.864, 7.868, 6.309], [6.695, 2.811, 10.84], [0.466, 5.613, 10.71], [5.533, 2.681, 6.647], [7.373, 4.471, 6.007], [2.384, 2.802, 8.862], [1.878, 6.228, 12.857], [9.064, 3.83, 10.282], [5.413, 3.678, 11.359], [10.433, 10.126, 8.538], [3.475, 9.237, 9.126], [8.658, 1.284, 9.681], [8.391, 8.157, 10.398], [3.078, 1.633, 9.67], [7.448, 7.693, 9.2], [9.747, 3.645, 5.358], [7.304, 3.575, 8.451], [9.928, 2.061, 5.738], [3.466, 3.676, 17.092], [10.231, 7.686, 12.181], [4.35, 5.27, 8.767], [6.373, 3.944, 7.157], [2.032, 7.717, 10.743], [0.784, 9.171, 7.526], [3.167, 4.187, 8.648], [10.482, 6.326, 15.29], [2.389, 2.359, 15.344], [6.188, 0.344, 5.628], [8.029, 0.079, 7.473], [1.421, 7.861, 8.211], [0.251, 4.014, 10.874], [2.064, 2.247, 7.399], [4.922, 0.519, 7.981], [3.651, 1.182, 11.122], [10.311, 8.581, 6.388], [8.949, 4.845, 6.14], [3.718, 6.763, 8.846], [10.243, 5.03, 14.443], [5.111, 3.433, 15.277], [8.37, 4.696, 8.943], [4.947, 9.902, 9.208], [1.906, 10.106, 6.842], [2.13, 1.106, 6.266], [8.201, 2.326, 10.803], [5.07, 1.144, 6.48], [5.334, 5.141, 7.498], [2.714, 6.319, 14.231], [3.477, 4.944, 14.47], [4.912, 0.181, 10.653], [7.515, 6.01, 9.352], [7.746, 10.481, 5.868], [3.649, 1.097, 5.682], [9.071, 6.394, 5.634], [5.046, 4.782, 10.189], [4.274, 2.581, 11.716], [9.815, 1.931, 7.367], [0.899, 1.515, 5.267], [2.507, 0.56, 12.035], [9.45, 4.824, 7.696], [9.256, 0.728, 8.306], [8.181, 7.773, 7.794], [7.981, 8.925, 5.428], [9.867, 7.743, 14.811], [5.736, 0.794, 15.87], [8.751, 1.072, 5.15], [1.028, 6.831, 11.64], [6.097, 8.669, 9.168], [1.037, 3.21, 9.725], [3.779, 8.83, 17.147], [7.146, 9.186, 22.42], [5.448, 7.573, 17.689], [8.896, 6.602, 21.321], [5.394, 1.351, 21.319], [3.614, 4.948, 18.712], [5.394, 6.6, 21.322], [10.127, 6.11, 16.898], [7.113, 4.807, 18.704], [7.225, 3.246, 17.215], [9.052, 2.32, 17.544], [5.922, 6.198, 14.299], [1.893, 10.481, 22.79], [8.921, 3.826, 18.997], [0.149, 5.194, 20.842], [1.777, 6.393, 19.025], [0.145, 9.189, 22.421], [1.894, 6.601, 21.326], [0.142, 10.443, 20.837], [1.95, 1.119, 19.188], [3.493, 1.068, 17.111], [3.643, 10.438, 20.835], [0.145, 3.937, 22.423], [7.146, 2.464, 21.031], [1.892, 2.787, 22.846], [5.386, 6.303, 19.252], [8.81, 7.639, 17.586], [1.591, 8.998, 13.544], [8.965, 6.384, 19.179], [8.896, 8.038, 22.848], [0.237, 1.005, 17.259], [5.394, 10.479, 22.792], [7.184, 10.238, 18.687], [0.146, 7.719, 21.031], [7.11, 6.257, 17.322], [9.608, 2.374, 14.519], [8.893, 10.48, 22.796], [3.745, 10.279, 18.696], [8.896, 1.351, 21.321], [3.645, 9.187, 22.419], [0.209, 10.145, 18.73], [1.895, 8.041, 22.85], [5.491, 1.092, 18.946], [7.107, 8.743, 17.18], [7.147, 10.437, 20.835], [3.644, 7.713, 21.034], [2.024, 9.116, 18.96], [5.899, 9.01, 14.475], [5.434, 9.05, 19.064], [5.299, 2.512, 17.054], [0.144, 2.471, 21.028], [1.814, 2.391, 17.49], [8.888, 9.091, 19.005], [7.146, 7.714, 21.032], [8.892, 5.229, 22.793], [2.088, 7.704, 17.504], [8.918, 1.138, 19.222], [7.891, 0.356, 14.338], [5.395, 2.787, 22.845], [3.641, 5.186, 20.839], [0.095, 4.953, 18.68], [5.323, 3.821, 18.76], [7.142, 5.188, 20.837], [3.644, 2.464, 21.032], [5.393, 5.228, 22.795], [3.643, 3.936, 22.423], [8.896, 2.788, 22.848], [1.892, 1.353, 21.317], [3.719, 7.625, 14.221], [5.395, 8.038, 22.846], [7.145, 3.935, 22.421], [1.895, 5.23, 22.802], [0.246, 3.471, 12.335], [8.628, 1.731, 12.194], [1.846, 3.862, 18.994], [5.131, 4.714, 14.305], [2.96, 9.036, 14.144], [3.102, 1.028, 15.53], [5.799, 4.457, 12.718], [7.24, 9.481, 13.869], [8.024, 8.84, 12.83], [7.863, 6.251, 12.235], [3.751, 6.365, 17.276], [1.654, 6.652, 15.47], [5.049, 10.171, 15.085], [0.035, 8.754, 13.729], [1.397, 10.404, 12.854], [3.563, 10.292, 14.747], [7.228, 0.627, 15.707], [0.208, 8.58, 17.327], [7.959, 0.685, 17.007], [3.451, 3.586, 15.398], [6.701, 5.731, 13.038], [0.152, 3.556, 17.153], [5.312, 7.583, 14.31], [10.257, 3.633, 13.833]]}, "structure_after_r2SCAN": {"cell_angstrom": [10.5, 10.5, 28.0], "elements": "Si O Si Si Si O O O O Si O O Si O O O O O Si O O Si O O Si Si O Si O Si O O O O Si O O Si O Si O O O Si Si O Si Si Si O Si O O O Si O O O O O O O O Si O O O O O Si O O O Hf Hf Hf Hf Hf Hf O Hf O Hf O O O O O Hf Hf O O O O Hf O O O Hf O O O O O Hf O O O O Hf Hf Hf Hf O O O O O O O O Hf O Hf O O O Hf O O O O Hf O O O O Hf O Hf O O Hf O O O O Be Be Be O Be O O O O Be Be Be O Be O O Be Be O Be Be", "tags": "111101100011101111100011001001100010010001111001001111000110010000110111121221211111212122211222211112121211212212112211112112211122112222221222111111111111111111111111", "positions_angstrom": [[8.765, 7.746, 11.931], [10.607, 10.71, 13.411], [9.421, 1.315, 13.678], [2.692, 7.917, 9.223], [8.864, 7.868, 6.309], [6.826, 2.824, 10.835], [0.637, 5.692, 10.654], [5.533, 2.681, 6.647], [7.373, 4.471, 6.007], [2.384, 2.802, 8.862], [2.15, 6.379, 12.759], [9.141, 3.88, 10.27], [5.575, 3.755, 11.313], [10.433, 10.126, 8.538], [3.531, 9.258, 9.068], [8.732, 1.299, 9.707], [8.48, 8.238, 10.381], [3.163, 1.692, 9.67], [7.504, 7.719, 9.23], [9.747, 3.645, 5.358], [7.304, 3.575, 8.451], [9.928, 2.061, 5.738], [4.166, 4.141, 16.911], [10.414, 7.791, 12.126], [4.35, 5.27, 8.767], [6.373, 3.944, 7.157], [2.122, 7.862, 10.712], [0.784, 9.171, 7.526], [3.167, 4.187, 8.648], [10.962, 6.596, 15.234], [2.93, 2.76, 15.189], [6.188, 0.344, 5.628], [8.029, 0.079, 7.473], [1.421, 7.861, 8.211], [0.334, 4.115, 10.849], [2.064, 2.247, 7.399], [4.922, 0.519, 7.981], [3.804, 1.286, 11.102], [10.311, 8.581, 6.388], [8.949, 4.845, 6.14], [3.718, 6.763, 8.846], [10.574, 5.315, 14.409], [5.642, 3.659, 15.041], [8.376, 4.705, 8.947], [4.997, 9.911, 9.202], [1.906, 10.106, 6.842], [2.13, 1.106, 6.266], [8.336, 2.365, 10.832], [5.07, 1.144, 6.48], [5.334, 5.141, 7.498], [3.116, 6.573, 14.039], [3.93, 5.226, 14.291], [4.997, 0.222, 10.625], [7.556, 6.031, 9.378], [7.746, 10.481, 5.868], [3.649, 1.097, 5.682], [9.071, 6.394, 5.634], [5.118, 4.8, 10.138], [4.44, 2.671, 11.698], [9.815, 1.931, 7.367], [0.899, 1.515, 5.267], [2.678, 0.711, 12.044], [9.45, 4.824, 7.696], [9.256, 0.728, 8.306], [8.181, 7.773, 7.794], [7.981, 8.925, 5.428], [10.245, 8.044, 14.912], [6.213, 0.954, 16.012], [8.751, 1.072, 5.15], [1.173, 6.921, 11.602], [6.143, 8.682, 9.193], [1.052, 3.208, 9.731], [4.568, 9.414, 16.864], [7.894, 9.777, 22.222], [6.242, 8.126, 17.398], [9.644, 7.193, 21.123], [6.141, 1.942, 21.12], [4.338, 5.49, 18.492], [6.142, 7.191, 21.124], [10.73, 6.502, 16.839], [7.815, 5.388, 18.494], [7.889, 3.858, 16.974], [9.704, 2.875, 17.304], [6.328, 6.379, 14.135], [2.64, 11.072, 22.591], [9.592, 4.365, 18.79], [0.897, 5.785, 20.644], [2.529, 6.945, 18.801], [0.893, 9.78, 22.222], [2.642, 7.192, 21.127], [0.889, 11.034, 20.638], [2.643, 1.65, 19.018], [4.067, 1.534, 16.936], [4.39, 11.029, 20.636], [0.893, 4.528, 22.224], [7.893, 3.054, 20.832], [2.64, 3.378, 22.648], [6.136, 6.876, 19.007], [9.572, 8.192, 17.366], [1.918, 9.258, 13.662], [9.684, 6.957, 19.009], [9.644, 8.629, 22.65], [0.903, 1.496, 17.069], [6.142, 11.07, 22.593], [7.942, 10.788, 18.546], [0.893, 8.31, 20.832], [7.868, 6.84, 17.091], [9.841, 2.618, 14.54], [9.64, 11.071, 22.597], [4.519, 10.833, 18.517], [9.644, 1.942, 21.122], [4.393, 9.778, 22.221], [0.965, 10.683, 18.548], [2.642, 8.632, 22.651], [6.184, 1.67, 18.814], [7.915, 9.365, 16.935], [7.894, 11.028, 20.637], [4.392, 8.304, 20.835], [2.822, 9.642, 18.732], [6.267, 9.041, 14.838], [6.199, 9.588, 18.807], [6.029, 2.958, 16.882], [0.892, 3.062, 20.83], [2.488, 2.898, 17.339], [9.656, 9.652, 18.787], [7.893, 8.304, 20.833], [9.639, 5.82, 22.594], [2.84, 8.239, 17.306], [9.644, 1.704, 19.02], [8.236, 0.403, 14.382], [6.142, 3.378, 22.647], [4.388, 5.777, 20.641], [0.792, 5.447, 18.551], [6.033, 4.368, 18.546], [7.89, 5.778, 20.639], [4.391, 3.055, 20.833], [6.14, 5.819, 22.596], [4.391, 4.526, 22.224], [9.644, 3.379, 22.65], [2.64, 1.944, 21.119], [4.112, 7.89, 13.952], [6.143, 8.629, 22.647], [7.892, 4.526, 22.222], [2.642, 5.821, 22.603], [0.37, 3.646, 12.333], [8.83, 1.837, 12.232], [2.577, 4.409, 18.817], [5.542, 4.951, 14.119], [3.391, 9.354, 14.014], [3.646, 1.42, 15.358], [6.071, 4.627, 12.56], [7.53, 9.513, 14.029], [8.077, 8.808, 12.863], [8.245, 6.249, 12.118], [4.498, 6.92, 17.025], [2.126, 6.917, 15.311], [5.302, 10.228, 15.502], [0.419, 9.145, 14.01], [1.636, 10.597, 12.915], [4.006, 10.596, 14.65], [7.674, 0.65, 15.807], [0.988, 9.082, 17.112], [8.502, 1.3, 16.875], [4.012, 3.904, 15.252], [7.041, 5.842, 12.888], [0.848, 4.055, 16.986], [5.674, 7.731, 14.276], [10.488, 3.893, 13.83]]}, "run_times": ["melt and quench of 2 cells with the learned potential PET-MAD, 64 runs (168 atoms): 2,757 to 4,748 s each on 4 vCPUs (AMD EPYC, Intel Xeon).", "r²SCAN relaxation, 128 runs (168 atoms): 110 to 756 s each on 16 vCPUs (AMD EPYC, Intel Xeon).", "HSE06 single point, 4 runs (168 atoms): 396 to 638 s each on 16 vCPUs (AMD EPYC, Intel Xeon)."]}